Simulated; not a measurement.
{"formula": "SrCrTeO6", "space_group": "P312", "property": "surface energy and band edges", "of": {"face": "(1 0 -1 0)", "terminations": ["half a plane of SrO2, with Te at 1.49 Å beneath it as cut", "half a plane of SrO2, with Cr at 1.44 Å beneath it as cut"]}, "method": {"name": "r²SCAN on a slab, with HSE06 for the band edges that are marked so", "program": "dft"}, "notes": ["The cut leaves half of one plane on each side, and a face that ends in a whole plane can have very different values.", "The cut breaks 7.3 Sr–O (2.53 to 2.58 Å), 3.7 Cr–O (1.95 Å) and 3.7 Te–O (1.98 Å) bonds per nm², for the two new faces together.", "The slab's two sides differ, so its energy and stress are their means, and any pair of numbers is in the order of the terminations.", "The slab is bare and stoichiometric. A learned potential (PET-OMat) chose its cut and starting positions, from which r²SCAN relaxed it, with its middle held.", "The values leave out spin–orbit coupling.", "The remaining notes are on the crystal's structure and ground state.", "r²SCAN can choose the wrong magnetic order, or give one to a crystal that really has none."], "caution": "Some of these results are doubtful; see the notes after them.", "values": {"mean_surface_energy_J_per_m2": null, "ionisation_energy_eV": null, "electron_affinity_eV": null}, "structure": {"cell": {"a": 5.118, "c": 5.395}, "sites": [["Sr", "1a", 0, 0, 0], ["Cr", "1d", "1/3", "2/3", 0.5], ["Te", "1f", "2/3", "1/3", 0.5], ["O", "6l", 0.002, 0.3846, 0.7002]], "relaxed_in": "r²SCAN", "starting_structure": "a calculated one, made by putting other elements into a structure from the Materials Project or the Crystallography Open Database and relaxing it with the learned potential PET-OMat", "slab": {"atoms": 180, "thickness_A": 22.3, "surface_cell": {"a": 10.16, "b": 11.86, "gamma": 114.6}}}, "ground_state": {"method": "r²SCAN", "program": "dft", "energy_above_hull_meV_per_atom": 13, "magnetic_order": "antiferromagnetic"}, "notes_on_the_results": {"notes": ["Those differ slightly, which adds to the error of any difference between the runs, and can by itself fail a check.", "The slab, or the cell that it's set against, may not have kept the crystal's state of spins and orbitals, since the slab has under a quarter of that cell's gap. So its figures are unreliable, and none is given as a value.", "The remaining notes are on the crystal's structure and ground state.", "In its magnetic order, a distortion strains the crystal by up to 1.2% and shifts atoms by up to 0.08 Å, which is averaged out in the structure that is given.", "Without a U, the gap in r²SCAN of a compound with moments on an open d shell can be several times too narrow."], "on_the_method": {"known_error": "None applies, since it gives no value."}}, "run_times": {"this_property": ["The learned potential PET-OMat, first guess at the structure, which DFT may not use (36 atoms): 9 s on 4 vCPUs (AMD EPYC).", "The learned potential PET-OMat, screening and relaxations of candidate slabs, 5 runs: from 9 s (at most 96 atoms) to 9.3 min (at most 200 atoms, 7 faces) on 16 vCPUs (AMD EPYC), summing to 20 min.", "r²SCAN single point, 20 runs (spin-polarised): from 46 s (72 atoms, 6 k-points, cell with vacuum) to 32 min (180 atoms, 30 k-points, cell with vacuum) on 16 vCPUs, summing to 2.4 h.", "r²SCAN single point (36 atoms, 480 k-points, spin-polarised): 4.3 min on 16 vCPUs (AMD EPYC).", "r²SCAN single point, 4 runs (spin-polarised): from 6 s (72 atoms, 12 k-points, cell with vacuum) to 17 s (72 atoms, 48 k-points, cell with vacuum) on one H100 GPU, summing to 47 s.", "r²SCAN single point (36 atoms, 84 k-points, spin-polarised): 2.6 min on 4 vCPUs (Intel Xeon 6975P-C).", "r²SCAN relaxation in a fixed cell, 3 runs (72 atoms, spin-polarised, cell with vacuum): from 2.5 min (9 k-points, 7 steps) to 10 min (20 k-points, 6 steps) on 16 vCPUs, summing to 17 min.", "r²SCAN relaxation in a fixed cell, 2 runs (72 atoms, spin-polarised, cell with vacuum): 12 s (20 k-points, 5 steps) and 13 s (9 k-points, 10 steps) on one H100 GPU.", "r²SCAN relaxation in a fixed cell, 5 runs (108 atoms, spin-polarised, cell with vacuum): from 4.7 min (9 k-points, 8 steps) to 20 min (16 k-points, 8 steps) on 16 vCPUs, summing to 62 min.", "r²SCAN relaxation in a fixed cell (180 atoms, 16 k-points, spin-polarised, cell with vacuum, 11 steps): 21 min on 32 vCPUs (Intel Xeon).", "r²SCAN single point with band energies, 5 runs (spin-polarised): from 15 s (36 atoms, 16 k-points, bands at 1 k-point) to 40 min (108 atoms, 48 k-points, bands at 17 k-points, cell with vacuum) on 16 vCPUs, summing to 61 min.", "HSE06 single point with band energies (36 atoms, 16 k-points, bands at 2 k-points, spin-polarised): 3.4 min on 16 vCPUs (Intel Xeon).", "HSE06 single point, 2 runs (72 atoms, spin-polarised, cell with vacuum): 3.7 min (4 k-points) and 16 min (6 k-points) on 16 vCPUs (AMD EPYC).", "HSE06 single point (108 atoms, 4 k-points, spin-polarised, cell with vacuum): 5.6 min on 32 vCPUs (AMD EPYC).", "HSE06 single point (72 atoms, 6 k-points, spin-polarised, cell with vacuum): 3.3 h on 32 vCPUs (AMD EPYC).", "Together these used 208 vCPU-hours and 71 s of an H100.", "These runs were for 5 cuts of its faces together."]}}